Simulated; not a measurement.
{"formula": "KHgPdF6", "space_group": "C2", "property": "magnetic ordering temperature, exchange couplings and magnons", "method": {"name": "r²SCAN fit to collinear orders' energies, with a classical Monte Carlo", "program": "The DFT code and UppASD 6.0.2", "known_error": "On insulators in our tests, it came within a quarter of the measured ordering temperature for 8 of 17, and was mostly too high."}, "notes": ["These values belong to the calculated collinear order, which may well not be the real one, and another order would have others.", "The couplings are from the energies of collinear orders, with the relaxed crystal held. 20 runs were made, in cells of up to 36 atoms. The k-meshes have 18 to 36 points.", "The model leaves out anisotropy, which can hold a collinear order against a small gain.", "The Curie–Weiss temperature is much rougher than an ordering temperature, and can have the wrong sign where couplings compete.", "A coupling's neighbours are the number of such pairs that an atom of its first site has, on average.", "With the same couplings, quantum spins S would have mean-field and Curie–Weiss temperatures (S + 1)/S times as large as these classical ones.", "The values leave out spin–orbit coupling.", "The remaining notes are on the crystal's structure and ground state.", "r²SCAN can choose the wrong magnetic order, or give one to a crystal that really has none."], "caution": "Some of these results are doubtful; see the notes after them.", "values": {"curie_temperature_K": null, "mean_field_temperature_K": null, "curie_weiss_temperature_K": 0.6, "model_keeps_the_order": false, "magnon_bandwidth_meV": null, "mean_spins_with_what_they_induce_μB": {"Pd": 1.0}, "chief_couplings": [{"pair": "Pd–Pd", "distance_Å": 5.4, "neighbours": 2, "J_meV": -0.01}, {"pair": "Pd–Pd", "distance_Å": 5.74, "neighbours": 4, "J_meV": 0.03}, {"pair": "Pd–Pd", "distance_Å": 6.08, "neighbours": 2, "J_meV": 0.06}, {"pair": "Pd–Pd", "distance_Å": 7.81, "neighbours": 4, "J_meV": 0.0}, {"pair": "Pd–Pd", "distance_Å": 7.95, "neighbours": 4, "J_meV": 0.0}, {"pair": "Pd–Pd", "distance_Å": 8.26, "neighbours": 2, "J_meV": -0.04}]}, "structure": {"cell": {"a": 6.085, "b": 9.732, "c": 5.4, "beta": 91.84}, "sites": [["K", "2a", 0, 0, 0], ["Hg", "2b", 0, 0.6773, 0.5], ["Pd", "2b", 0, 0.3311, 0.5], ["F", "4c", 0.1413, 0.4793, 0.6939], ["F", "4c", 0.1521, 0.1887, 0.6965], ["F", "4c", 0.2086, 0.8198, 0.7264]], "relaxed_in": "r²SCAN", "starting_structure": "a calculated one from the Alexandria database"}, "ground_state": {"method": "r²SCAN", "program": "dft", "energy_above_hull_meV_per_atom": 68, "magnetic_order": "ferromagnetic", "kind_of_order_is_decided_in_this_method": false}, "notes_on_the_results": {"notes": ["They are fitted to E = −Σ J e·e over pairs of unit vectors, so a positive J favours parallel spins. There are 7 couplings, out to 8.3 Å, which take in those of longer bonds. Of the couplings, 1 is too small to tell from none, and taken as none. The fit misses the energies by 0.00 meV per spin, where those energies span 0.29 meV per spin. One of the orders lies 0.11 meV per spin below the calculated order.", "All of one atom's couplings add up to: Pd +0.16 meV.", "Cooled in UppASD, the model ends in another collinear order, 0.11 meV per spin below this order. That gain is 58.8% of the cooled state's energy. In that state the Pd–Pd pairs at 5.40 Å that are parallel in this order have a mean cosine of −1.00, and the Pd–Pd pairs at 8.26 Å that are parallel in this order have a mean cosine of −1.00.", "In a classical Monte Carlo (UppASD) the cooled state orders at 1.1 K, against 1.5 K in mean field. Since that state isn't the collinear order that was calculated, neither of its temperatures is given as a value.", "The remaining notes are on the crystal's structure and ground state.", "The magnetic order is undecided, since the lowest states are too close to rank with confidence.", "Without a U, the gap in r²SCAN of a compound with moments on an open d shell can be several times too narrow."]}, "run_times": {"this_property": ["r²SCAN single point, 6 runs (18 atoms, spin-polarised): from 34 s (32 k-points) to 52 s (36 k-points) on 4 vCPUs (Intel Xeon), summing to 3.9 min.", "r²SCAN single point, 14 runs (spin-polarised): from 14 s (18 atoms, 32 k-points) to 53 s (36 atoms, 18 k-points) on 16 vCPUs (Intel Xeon), summing to 6.8 min.", "UppASD, classical Heisenberg Monte Carlo temperature scan with the model's ground state (1 spin and 9 couplings per cell, supercells of some thousands of spins): 26 s on 16 vCPUs (AMD EPYC).", "Together these used 2.2 vCPU-hours."]}}